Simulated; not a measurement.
{"formula": "K2CdHfS4", "space_group": "P2/m", "property": "band gap", "method": {"name": "HSE06, without phonons or spin–orbit coupling, but for the values that name the coupling", "program": "dft", "known_error": "In our tests on 150 semiconductors to which it gave 1 to 4 eV, HSE06 missed the measured gap by 0.3 eV on average, and was up to about 1 eV too narrow in ionic ones."}, "notes": ["The change that spin–orbit coupling makes to the gap is from HSE06 made self-consistent with it.", "Coordinates of k are in the reciprocal axes of the conventional cell."], "structure": {"cell": {"a": 6.882, "b": 3.843, "c": 7.6, "beta": 108.13}, "sites": [["K", "1a", 0, 0, 0], ["K", "1e", 0.5, 0.5, 0], ["Cd", "1f", 0, 0.5, 0.5], ["Hf", "1g", 0.5, 0, 0.5], ["S", "2m", 0.2484, 0, 0.6895], ["S", "2n", 0.2901, 0.5, 0.2996]], "relaxed_in": "r²SCAN", "starting_structure": "a calculated one from the Alexandria database"}, "values": {"band_gap_eV": 1.92, "gap_type": "indirect", "valence_top_at": "zone-boundary point k = (0.5, 0, 0)", "conduction_bottom_at": "Γ", "least_direct_gap_eV": 2.05, "least_direct_gap_at": "zone-boundary point k = (0.5, 0, −0.5)", "band_gap_with_spin_orbit_eV": 1.92, "least_direct_gap_with_spin_orbit_eV": 2.05}, "ground_state": {"method": "r²SCAN", "program": "dft", "energy_above_hull_meV_per_atom": 21, "band_gap_eV": 1.38, "band_gap_with_spin_orbit_eV": 1.37, "magnetic_order": "none"}, "run_times": {"this_property": ["HSE06 single point with band energies, 2 runs (8 atoms): 15 s (30 k-points, bands at 2 k-points) and 31 s (80 k-points, bands at 7 k-points) on 16 vCPUs (Intel Xeon).", "HSE06+SOC single point with band energies (8 atoms, 30 k-points, bands at 2 k-points): 2.6 min on 16 vCPUs (Intel Xeon).", "Together these used 55 vCPU-minutes."]}}